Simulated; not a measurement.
{"formula": "AlSiO3", "space_group": "P-31m", "property": "refractive index and optical absorption", "method": {"name": "r²SCAN by independent particles, moved to HSE06's gap, without excitons, local fields, phonons or spin–orbit coupling", "program": "dft", "known_error": "In our tests on 54 crystals with direct gaps over 1.2 eV, it missed the refractive index measured below the gap by 3% on average, while Abbe numbers were about a quarter too high, and absorption near the edge was often only half the measured."}, "notes": ["The onsets share the error of HSE06's gap. In our tests on 19 crystals other than halides to which it gave over 6 eV, HSE06 missed the measured gap, mostly an edge of absorption, by 0.65 eV on average, and was usually too narrow.", "Coordinates of k are in the reciprocal axes of the conventional cell.", "The remaining notes are on the crystal's structure and ground state.", "The gap in r²SCAN is typically 20 to 30% too narrow, by our tests."], "values": {"refractive_index_at_long_wavelengths": 1.69, "electronic_permittivity": 2.86, "refractive_index_at_589_nm": 1.71, "birefringence_at_long_wavelengths": 0.002, "birefringence_at_589_nm": 0.0, "abbe_number": 62, "onset_of_direct_absorption_at_1_per_μm_eV": 7.2, "onset_above_band_gap_eV": 0.38, "onset_of_direct_absorption_at_10_per_μm_eV": 7.23, "direct_absorption_at_589_nm_per_μm": 0, "efficiency_of_an_ideal_solar_cell_0.5_μm_thick_by_direct_absorption_percent": 0.0}, "structure": {"cell": {"a": 4.712, "c": 5.587}, "sites": [["Al", "2c", "1/3", "2/3", 0], ["Si", "2e", 0, 0, 0.292], ["O", "6k", 0.33, 0, 0.1871]], "relaxed_in": "r²SCAN", "starting_structure": "a calculated one from the Alexandria database"}, "ground_state": {"method": "r²SCAN", "program": "dft", "energy_above_hull_meV_per_atom": 82, "magnetic_order": "none"}, "notes_on_the_results": {"notes": ["Every transition is moved up by 0.94 eV, which makes the least direct gap 7.20 eV, as in HSE06. The band gap in HSE06 is 6.82 eV, and without phonons nothing is absorbed between the two.", "The transition across r²SCAN's least direct gap, at a point near k = (0.66, −0.32, 0.3), is allowed: its Kane energy 2|p|²/m is 1.56 eV, as a mean over polarisations (2.3 across c and 0.00 along c). That is summed over the 2 transitions within about 0.03 eV of the lowest.", "Up to 14 eV, the mean ε₂, smoothed, has 5 peaks, of which the lowest in energy and the most prominent are 2.2 at 7.4 eV, 2.6 at 9.7 eV, 2.7 at 11.6 eV and 3.3 at 12.7 eV."]}, "run_times": {"this_property": ["HSE06 single point with band energies (10 atoms, 4×4×4 k-mesh, bands at 5 k-points): 11 s on 16 vCPUs (AMD EPYC).", "r²SCAN single point with independent-particle optics, 2 runs (10 atoms, 180 k-points): 5 s (1 k-point for the optics, 19 empty bands) and 1.8 min (28 empty bands) on 4 vCPUs (AMD EPYC).", "Together these used 11 vCPU-minutes."]}}